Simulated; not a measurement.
{"material": "amorphous SiO₂/largely crystalline HfO₂ with an oxide layer of 50% La and 50% Tm", "family": "dipole layers between amorphous silica and largely crystalline hafnia", "design": {"dopant": "La", "codopant": "Tm", "share": 50}, "added_cations_1e14_per_cm2": {"La": 3.63, "Tm": 3.63}, "method": "Learned potentials made this structure. NEP89 quenched the two films, and PET-MAD relaxed them, and then, with every mass set to 25 u, melted the middle of the stack at 5000 K, held it at 3200 K for 4.5 ps, cooled it to 1400 K in 9 ps and then to 100 K, and relaxed it. r²SCAN in our DFT code at 500 eV (PAW, Γ point, dipole correction) then relaxed it for up to 12 steps, towards 0.12 eV/Å. Atoms tagged 0 stayed where the potentials put them, and those tagged 2 moved as one body. The undoped stacks' and crystalline oxides' values were calculated beforehand in our DFT code, with the same PAW files. A threshold shift is the vacuum step of a blank, which is the same stack with a layer of HfO₂, less this stack's. The learned potential is poor for open 4f shells, so it melted Lu in place of Tm, and only the DFT relaxation tells the two apart. There Tm is trivalent, with its 4f electrons held in the core, so their levels are left out of the gap.", "check_against_measurements": "This method missed its check: for six elements, differences between mean shifts were 0.32 V off, where 0.25 was allowed and predicting no change gives 0.44. That supports a large change's direction, and not its size. The other quantities are unchecked. No measured shift was compared for Tm.", "limits": "There is no silicon channel, gate metal or fixed charge, and the layer was put at the interface by hand. The potentials have no explicit long-range electrostatics. PET-MAD's energies favour large dipoles more than r²SCAN's do, so it probably exaggerates differences between layers. The slab's free faces can set its gap. The melt's height is fixed by an assumed volume for each oxide, which the added thickness mostly repeats.", "note": "This is one small glass. Its step scatters from glass to glass by 0.6 to 1.2 V, depending on the layer, so only the mean of many is a prediction. A state's shares are as our DFT code divides it among the atoms, and another division would give other shares.", "caution": "Some of these results are doubtful; see the notes after them.", "zero_of_the_shifts": "The blank only adds HfO₂ to HfO₂, which should shift nothing, yet its vacuum step lies 0.26 ± 0.05 V from that of the stack with no layer, for an unknown cause. So the zero of these shifts is unsure by about that much, and those from the blank were mostly more negative than the measured ones.", "threshold_shift_of_all_cells_V": {"mean": -0.441, "standard_error": 0.075, "cells": 128, "mean_from_the_stack_with_no_layer": -0.177}, "r2SCAN": {"vacuum_step_hafnia_less_silica_eV": -1.107, "slab_gap_eV": 4.145, "highest_filled_state_shares": {"O": 0.95, "Si": 0.0, "Hf": 0.04, "La": 0.0, "Tm": 0.0}, "lowest_empty_state_shares": {"O": 0.43, "Si": 0.01, "Hf": 0.49, "La": 0.05, "Tm": 0.02}, "threshold_shift_V": -0.122, "largest_force_left_eV_per_angstrom": 0.094, "dopants": {"La": {"effective_coordination_number": 5.17, "oxygen_bond_angstrom": 2.44, "share_of_its_oxygens_on_Si": 0.53, "share_of_its_oxygens_on_Hf": 0.41}, "Tm": {"effective_coordination_number": 5.24, "oxygen_bond_angstrom": 2.189, "share_of_its_oxygens_on_Si": 0.33, "share_of_its_oxygens_on_Hf": 0.71}}, "Si_O_Si_bridges": 41, "oxygens_on_one_Si": 14, "O_O_bonds": 0}, "structure_from_the_learned_potentials": {"cell_angstrom": [10.5, 10.5, 29.0], "elements": "O Si O O Si Si O O O O O Si O Si O Si O O Si O O O O Si Si O Si O Si O Si O O O Si Si O O Si O O O Si O Si O Si Si Si O O O Si Si O O O Si O O O O O O O Si O O O O O O O O O Hf Hf O O O O O O O O Hf O O O O O O O Hf O O O O O O Hf Hf O O O O Hf O Hf Hf O O O Hf Hf O O O O Hf O O O Hf O Hf O O O Hf Hf Hf O Hf O Hf O Hf Hf Hf Hf O O Hf O La O Tm Tm O O La La Tm O O O Tm O O O O La O", "tags": "10000011001001100010110110111100101010111001000100110000111000100000101021221112222212211222121221111221111112211112122111212222222222111122111111111111111111111111", "positions_angstrom": [[8.557, 9.248, 9.48], [5.124, 1.172, 6.095], [5.323, 3.706, 8.433], [8.865, 1.651, 5.798], [7.66, 2.62, 6.317], [10.136, 1.412, 6.768], [7.582, 1.992, 12.475], [3.733, 0.462, 10.306], [8.237, 4.099, 6.065], [4.528, 6.225, 8.439], [7.772, 7.902, 11.705], [8.641, 9.618, 7.925], [7.549, 8.554, 5.074], [3.499, 1.142, 11.764], [3.331, 2.735, 11.734], [0.167, 6.698, 8.459], [8.772, 8.165, 7.223], [3.753, 8.69, 8.9], [2.874, 9.99, 9.296], [9.89, 0.076, 7.647], [1.57, 4.908, 11.68], [4.499, 0.681, 12.94], [0.75, 8.021, 7.663], [0.066, 5.226, 11.014], [0.802, 0.229, 11.138], [2.434, 0.303, 7.959], [7.337, 8.831, 10.503], [7.655, 6.244, 14.906], [3.098, 4.321, 11.433], [3.324, 4.458, 9.846], [5.025, 7.752, 8.484], [9.002, 6.321, 5.255], [6.129, 2.031, 10.207], [10.246, 2.674, 7.797], [10.325, 2.105, 16.32], [6.013, 2.256, 8.63], [8.693, 1.735, 10.046], [3.163, 4.462, 7.036], [10.026, 2.49, 9.478], [3.564, 9.789, 18.307], [7.005, 10.318, 11.125], [3.552, 1.296, 5.715], [1.809, 5.321, 6.734], [2.008, 0.598, 12.241], [9.44, 5.14, 6.283], [1.423, 5.681, 8.287], [2.34, 0.419, 6.349], [3.351, 9.071, 16.869], [8.935, 7.883, 5.614], [7.305, 10.165, 7.201], [1.518, 9.617, 10.163], [1.094, 1.213, 16.777], [4.047, 4.688, 8.428], [1.264, 8.144, 6.114], [5.156, 1.198, 7.733], [0.493, 4.634, 6.013], [6.163, 8.12, 9.596], [7.406, 1.391, 10.996], [10.135, 3.978, 10.073], [9.471, 5.82, 7.761], [0.996, 1.225, 5.943], [10.416, 8.448, 5.21], [9.656, 5.468, 12.291], [2.024, 6.709, 5.867], [6.22, 2.295, 5.605], [6.49, 9.203, 6.152], [7.465, 2.416, 7.921], [5.609, 8.139, 7.008], [10.48, 6.63, 10.089], [2.268, 9.375, 5.827], [0.666, 1.553, 10.182], [5.518, 10.246, 5.418], [4.357, 5.054, 23.877], [3.258, 5.143, 19.096], [6.841, 10.303, 22.109], [8.316, 3.304, 23.496], [9.795, 6.728, 19.825], [7.867, 8.362, 16.641], [9.955, 6.232, 17.829], [1.591, 3.3, 22.11], [4.359, 8.552, 23.873], [6.838, 3.305, 22.113], [9.563, 3.312, 21.909], [4.359, 1.553, 23.874], [6.262, 6.493, 17.794], [5.726, 5.054, 22.403], [4.316, 10.306, 21.916], [7.745, 3.717, 18.073], [8.235, 8.034, 19.656], [1.591, 6.8, 22.112], [1.917, 1.548, 23.924], [9.611, 1.556, 23.862], [10.466, 3.707, 16.759], [0.478, 5.051, 22.395], [8.896, 1.615, 16.975], [7.171, 8.555, 23.924], [1.916, 5.048, 23.925], [5.956, 0.609, 17.374], [9.83, 9.714, 17.907], [7.586, 0.048, 19.123], [5.294, 0.389, 14.737], [0.481, 8.55, 22.393], [4.312, 6.806, 21.918], [5.795, 4.807, 20.22], [0.269, 8.488, 20.25], [2.291, 5.412, 16.607], [6.66, 2.559, 16.699], [5.071, 3.44, 17.814], [7.969, 10.289, 17.094], [0.481, 1.55, 22.392], [7.172, 1.553, 23.923], [7.28, 0.693, 15.257], [5.649, 8.646, 20.151], [9.406, 10.018, 19.84], [4.127, 3.312, 19.625], [1.917, 8.552, 23.924], [10.274, 6.233, 15.211], [6.84, 6.803, 22.114], [1.594, 10.301, 22.107], [1.41, 4.685, 18.297], [9.72, 9.49, 14.929], [6.068, 1.977, 20.171], [9.61, 5.056, 23.869], [7.477, 3.629, 19.977], [9.611, 8.552, 23.864], [8.317, 6.802, 23.497], [4.311, 3.309, 21.918], [9.564, 6.805, 21.908], [7.169, 5.053, 23.927], [3.062, 3.3, 23.502], [8.317, 10.302, 23.494], [5.728, 1.553, 22.402], [9.567, 10.304, 21.908], [3.063, 10.3, 23.5], [8.173, 5.486, 20.114], [8.98, 5.137, 16.226], [3.636, 10.226, 15.697], [6.608, 6.904, 19.679], [3.063, 6.8, 23.502], [5.729, 8.554, 22.402], [5.343, 0.077, 19.327], [0.215, 1.057, 20.069], [0.544, 5.155, 20.121], [6.255, 7.44, 15.777], [5.377, 2.523, 15.104], [1.438, 10.228, 14.513], [3.763, 1.321, 19.697], [4.334, 5.502, 17.257], [1.866, 0.846, 18.747], [5.898, 8.979, 14.614], [4.302, 7.79, 16.68], [6.138, 4.381, 13.779], [9.393, 7.518, 13.204], [8.813, 0.76, 13.742], [3.977, 5.074, 12.558], [5.006, 5.74, 15.184], [2.155, 2.947, 18.756], [10.25, 8.103, 16.549], [10.115, 10.326, 12.152], [10.286, 1.871, 14.695], [1.433, 7.993, 13.727], [7.766, 3.708, 15.427], [2.29, 6.102, 14.31], [1.79, 8.699, 16.588]]}, "structure_after_r2SCAN": {"cell_angstrom": [10.5, 10.5, 29.0], "elements": "O Si O O Si Si O O O O O Si O Si O Si O O Si O O O O Si Si O Si O Si O Si O O O Si Si O O Si O O O Si O Si O Si Si Si O O O Si Si O O O Si O O O O O O O Si O O O O O O O O O Hf Hf O O O O O O O O Hf O O O O O O O Hf O O O O O O Hf Hf O O O O Hf O Hf Hf O O O Hf Hf O O O O Hf O O O Hf O Hf O O O Hf Hf Hf O Hf O Hf O Hf Hf Hf Hf O O Hf O La O Tm Tm O O La La Tm O O O Tm O O O O La O", "tags": "10000011001001100010110110111100101010111001000100110000111000100000101021221112222212211222121221111221111112211112122111212222222222111122111111111111111111111111", "positions_angstrom": [[8.548, 9.256, 9.476], [5.124, 1.172, 6.095], [5.323, 3.706, 8.433], [8.865, 1.651, 5.798], [7.66, 2.62, 6.317], [10.136, 1.412, 6.768], [7.614, 2.093, 12.381], [3.738, 0.484, 10.247], [8.237, 4.099, 6.065], [4.528, 6.225, 8.439], [7.748, 7.866, 11.656], [8.641, 9.618, 7.925], [7.549, 8.554, 5.074], [3.488, 1.144, 11.705], [3.348, 2.74, 11.712], [0.167, 6.698, 8.459], [8.772, 8.165, 7.223], [3.753, 8.69, 8.9], [2.884, 9.984, 9.274], [9.89, 0.076, 7.647], [1.542, 4.88, 11.651], [4.461, 0.611, 12.854], [0.75, 8.021, 7.663], [0.041, 5.189, 10.985], [0.808, 0.206, 11.043], [2.434, 0.303, 7.959], [7.326, 8.841, 10.496], [7.797, 6.113, 14.631], [3.075, 4.311, 11.38], [3.265, 4.412, 9.79], [5.025, 7.752, 8.484], [9.002, 6.321, 5.255], [6.12, 2.021, 10.199], [10.246, 2.674, 7.797], [10.498, 2.028, 16.077], [6.013, 2.256, 8.63], [8.699, 1.701, 9.994], [3.163, 4.462, 7.036], [10.029, 2.474, 9.449], [3.77, 9.561, 18.06], [7.038, 10.329, 11.152], [3.552, 1.296, 5.715], [1.809, 5.321, 6.734], [1.984, 0.623, 12.142], [9.44, 5.14, 6.283], [1.423, 5.681, 8.287], [2.34, 0.419, 6.349], [3.472, 8.891, 16.625], [8.935, 7.883, 5.614], [7.305, 10.165, 7.201], [1.53, 9.579, 10.111], [1.242, 1.103, 16.529], [4.047, 4.688, 8.428], [1.264, 8.144, 6.114], [5.156, 1.198, 7.733], [0.493, 4.634, 6.013], [6.15, 8.15, 9.587], [7.419, 1.397, 10.953], [10.128, 3.96, 10.025], [9.471, 5.82, 7.761], [0.996, 1.225, 5.943], [10.416, 8.448, 5.21], [9.557, 5.399, 12.201], [2.024, 6.709, 5.867], [6.22, 2.295, 5.605], [6.49, 9.203, 6.152], [7.465, 2.416, 7.921], [5.609, 8.139, 7.008], [10.483, 6.624, 10.089], [2.268, 9.375, 5.827], [0.681, 1.536, 10.108], [5.518, 10.246, 5.418], [4.455, 4.938, 23.527], [3.381, 4.972, 18.818], [6.939, 10.186, 21.76], [8.414, 3.187, 23.147], [9.913, 6.616, 19.488], [8.018, 8.187, 16.362], [10.024, 6.127, 17.506], [1.689, 3.183, 21.761], [4.457, 8.435, 23.524], [6.936, 3.188, 21.764], [9.662, 3.195, 21.559], [4.457, 1.436, 23.524], [6.343, 6.427, 17.506], [5.824, 4.938, 22.054], [4.414, 10.189, 21.567], [7.889, 3.644, 17.733], [8.357, 7.926, 19.336], [1.689, 6.683, 21.763], [2.015, 1.431, 23.574], [9.709, 1.439, 23.513], [10.619, 3.605, 16.538], [0.576, 4.934, 22.046], [9.05, 1.503, 16.64], [7.269, 8.438, 23.575], [2.014, 4.931, 23.576], [6.066, 0.455, 16.983], [9.974, 9.617, 17.6], [7.696, -0.085, 18.732], [5.386, 0.279, 14.591], [0.579, 8.433, 22.044], [4.411, 6.689, 21.569], [5.917, 4.696, 19.883], [0.387, 8.376, 19.912], [2.429, 5.263, 16.345], [6.834, 2.436, 16.387], [5.228, 3.294, 17.524], [8.141, 10.137, 16.693], [0.579, 1.433, 22.043], [7.27, 1.436, 23.574], [7.387, 0.633, 14.966], [5.792, 8.527, 19.838], [9.49, 9.891, 19.5], [4.254, 3.148, 19.307], [2.015, 8.435, 23.575], [10.443, 6.13, 14.922], [6.938, 6.686, 21.765], [1.692, 10.184, 21.758], [1.55, 4.513, 18.028], [9.74, 9.552, 14.802], [6.216, 1.854, 19.823], [9.708, 4.939, 23.52], [7.597, 3.529, 19.639], [9.709, 8.435, 23.515], [8.415, 6.685, 23.148], [4.409, 3.192, 21.569], [9.662, 6.688, 21.559], [7.267, 4.936, 23.577], [3.16, 3.182, 23.153], [8.416, 10.185, 23.145], [5.826, 1.436, 22.053], [9.665, 10.187, 21.559], [3.162, 10.183, 23.15], [8.303, 5.372, 19.785], [9.131, 5.021, 15.897], [3.718, 10.086, 15.498], [6.737, 6.792, 19.386], [3.161, 6.683, 23.153], [5.827, 8.437, 22.052], [5.51, -0.064, 18.98], [0.305, 0.952, 19.754], [0.657, 5.043, 19.803], [6.385, 7.291, 15.503], [5.51, 2.43, 14.848], [1.558, 10.229, 14.39], [3.916, 1.156, 19.362], [4.485, 5.331, 16.988], [1.999, 0.65, 18.493], [6.017, 8.894, 14.428], [4.341, 7.584, 16.286], [6.318, 4.242, 13.481], [9.508, 7.539, 13.001], [8.955, 0.843, 13.576], [4.002, 5.105, 12.416], [5.199, 5.581, 14.945], [2.283, 2.77, 18.481], [10.377, 7.973, 16.268], [10.104, 10.268, 12.004], [10.537, 1.877, 14.444], [1.447, 8.042, 13.588], [7.967, 3.542, 15.085], [2.48, 6.163, 14.178], [1.896, 8.573, 16.426]]}, "notes_on_the_results": {"known_limit": "Where our DFT code holds a lanthanide's 4f shell in the core, it uses pslibrary's PAW files with an added f projector. That projector was set by agreement with VASP, so a repeat in VASP isn't wholly independent. "}, "run_times": ["melt and quench of 2 cells with the learned potential PET-MAD, 64 runs (164 atoms): 2,121 to 5,505 s each on 4 vCPUs (AMD EPYC, Intel Xeon).", "r²SCAN relaxation in our DFT code, 128 runs (164 atoms): 119 to 1,366 s each on 16 vCPUs (AMD EPYC, Intel Xeon).", "HSE06 single point in our DFT code, 4 runs (164 atoms): 464 to 1,400 s each on 16 vCPUs (AMD EPYC, Intel Xeon)."]}